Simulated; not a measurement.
{"formula": "Na2UO3(TeO3)", "space_group": "R3", "property": "spin–orbit splittings at the band edges", "method": {"name": "r²SCAN with spin–orbit coupling", "program": "dft", "known_error": "In our tests on 11 semiconductors with no atom heavier than tellurium, r²SCAN's split-off energies were typically 5% under the measured ones (in Carrier and Wei, arXiv:cond-mat/0403409), while its gaps are usually too narrow, and its spin splittings have had only one test against measurement (Sakano et al., arXiv:1205.3005)."}, "notes": ["The bands, and so the gap, were made self-consistent with spin–orbit coupling, with no atom moved.", "Coordinates of k are in the reciprocal axes of the conventional cell.", "The remaining notes are on the crystal's structure and ground state.", "Where empty 5f levels set the gap, that in r²SCAN can be far narrower than a hybrid functional's, and we haven't tested it against measurement.", "With spin–orbit coupling a gap in r²SCAN is usually too narrow, so it needn't be nearer the real one than the gap without."], "caution": "Some of these results are doubtful; see the notes after them.", "structure": {"cell": {"a": 5.808, "c": 14.416}, "sites": [["Na", "3a", 0, 0, 0], ["Na", "3a", 0, 0, 0.4914], ["U", "3a", 0, 0, 0.226], ["Te", "3a", 0, 0, 0.7182], ["O", "9b", 0.0848, 0.3551, 0.3083], ["O", "9b", 0.0806, 0.7082, 0.8099]], "relaxed_in": "r²SCAN", "starting_structure": "a calculated one from the Alexandria database"}, "values": {"r²SCAN_gap_without_the_coupling_eV": 1.15, "r²SCAN_gap_with_the_coupling_eV": 1.03, "valence_top_at": "near k = (0.04, 0.04, 0)", "conduction_bottom_at": "near k = (0.12, 0.37, 0.88)", "valence_spin_splitting_meV": 35, "valence_spin_splitting_coefficient_α_eV_Å": 0.2, "conduction_spin_splitting_meV": 23, "conduction_spin_splitting_coefficient_α_eV_Å": 0.09}, "ground_state": {"method": "r²SCAN", "program": "dft", "energy_above_hull_meV_per_atom": 106, "magnetic_order": "none"}, "notes_on_the_results": {"notes": ["r²SCAN's gap with the coupling, 1.03 eV, is well under HSE06's with spin–orbit coupling, 2.18, which can make the spin splittings many times too large.", "Without the coupling, neither edge is a threefold level that lies clear of the other bands, so no split-off energy is given.", "Spins at the valence edge: the band's two branches lie 35 meV apart. The edge lies 0.090 Å⁻¹ from Γ, where time reversal makes them meet, and 9.7 meV higher than the band there. Near Γ they part by 2αk, with a linear coefficient α of 0.20 eV Å across [0 0 1] and 0.14 along it. The spins mix Rashba's pattern with a radial one. Their component along any one axis makes up at most 40% of their squared length, with each direction of k weighted by its splitting squared. Rashba's pattern makes up 48% of the spins' squared length, with the same weights.", "Spins at the conduction edge: the band's two branches lie 23 meV apart. The edge lies 0.165 Å⁻¹ from the zone-boundary point k = (0, 0.5, 1), where time reversal makes them meet, and 6.8 meV lower than the band there. Near that point they part by 2αk, with a linear coefficient α of 0.09 eV Å roughly along [2 −3 0], 0.07 roughly along [2 2 −1], and next to nothing at right angles to both. The spins point towards the point or away from it, in a radial pattern, one way where k lies roughly along [3 2 0] and the other way where it lies across that. Their component along any one axis makes up at most 57% of their squared length, with each direction of k weighted by its splitting squared. The points that are equivalent to it, or nearly, have other axes, and over them all the share is 40%. Rashba's pattern makes up 10% of the spins' squared length, with the same weights."]}, "run_times": {"this_property": ["r²SCAN+SOC single point with band energies (10 atoms, 4×4×4 k-mesh, with a search for the band edges over many further k-points): 18 s on 16 vCPUs (Intel Xeon)."]}}